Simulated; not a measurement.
{"formula": "Ba2SnSbP", "space_group": "P2_1/m", "property": "infrared spectrum", "method": {"name": "r²SCAN+rVV10, from the harmonic vibrations at Γ and the Born charges, with the response to a field in r²SCAN", "program": "dft", "known_error": "In our tests of r²SCAN on 200 measured infrared and Raman lines of 41 crystals, half of the frequencies were within 1.6% and nine in ten within 7%, soft ones worst, but no intensity was compared with a measurement."}, "notes": ["By symmetry, the optical modes are 10Ag + 5Bg, seen in Raman spectra alone; and 4Au + 8Bu, seen in infrared spectra alone.", "Only a few kinds of bond are examined in naming a mode's motion, so it may also stretch others.", "The lines are at their harmonic, transverse frequencies. Stability away from Γ wasn't calculated. Intensities are areas, averaged over directions and for a mole of the formula as it's written. A relative one has the largest as 100, and is null where symmetry forbids the line. Brackets give the direction of the field that is absorbed. Only the main shares of the kinetic energy are given.", "The values leave out spin–orbit coupling."], "caution": "Some of these results are doubtful; see the notes after them.", "structure": {"cell": {"a": 7.829, "b": 4.581, "c": 10.985, "beta": 108.64}, "sites": [["Ba", "2e", 0.2207, 0.25, 0.388], ["Ba", "2e", 0.2229, 0.25, 0.9827], ["Sn", "2e", 0.4982, 0.25, 0.7966], ["Sb", "2e", 0.6952, 0.25, 0.3485], ["P", "2e", 0.8293, 0.25, 0.8177]], "relaxed_in": "r²SCAN+rVV10", "starting_structure": "a calculated one from the Alexandria database"}, "values": {"infrared_active_lines": 12, "strongest_line_cm-1": null}, "ground_state": {"method": "r²SCAN+rVV10", "program": "dft", "energy_above_hull_meV_per_atom": 45, "magnetic_order": "none"}, "notes_on_the_results": {"notes": ["In r²SCAN+rVV10 the gap is only 0.08 eV, under our limit of 0.1 eV, below which the response to a field may not be converged. So the spectrum's numbers are only as calculated, and none but the number of lines counts as a value.", "The Born charges, as means over directions and each element's atoms, are 2.57 for Ba, 0.80 for Sn, −2.69 for Sb and −3.24 for P. A line's dipole needn't follow from the mean Born charges, since their principal values run from 2.14 to 3.18 for Ba, from −0.57 to 1.84 for Sn, from −3.70 to −2.17 for Sb and from −4.10 to −2.60 for P.", "The highest longitudinal wave lies at 336 cm⁻¹.", "The remaining notes are on the crystal's structure and ground state.", "In r²SCAN+rVV10, a gap as narrow as this crystal's is often half the real one, or less."]}, "run_times": {"this_property": ["r²SCAN+rVV10 finite-difference Γ-point phonons with their ground state (10 atoms, 96 k-points): 4.6 min on 16 vCPUs (Intel Xeon).", "r²SCAN DFPT permittivity and Born charges with their ground state (10 atoms, 96 k-points, 260-point k-mesh for the density and further k-points of its own for the field's response): 3.7 min on 16 vCPUs (Intel Xeon).", "Together these used 2.2 vCPU-hours."]}}